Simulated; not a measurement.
{"formula": "Au2HfIn", "space_group": "P4/mmm", "property": "relaxed structure and formation energy", "method": {"name": "r²SCAN", "program": "our DFT code", "known_error": "On alloys and other crystals with few anions or none in our tests, it missed measured formation enthalpies by 0.05 eV per atom and volumes by 1.5% on average. Its competing phases and elements may have used any of our builds. Put on one zero, their energies agreed within 0.13 meV per atom in nine of ten, but about one magnetic run in fifty ended in another state."}, "notes": ["A learned potential took the relaxation's first steps, and DFT finished it. No distortion of lower symmetry was looked for, except any that an order of spins or orbitals brings, so the crystal may be unstable against one.", "The values with spin–orbit coupling rest on a further run, with no atom moved and the spins started along c. All the others leave it out. In our tests on six compounds, our DFT code and VASP differed by 0.01 eV per atom on average in the coupling's effect on the formation energy.", "The hull is built from a list of measured and predicted phases of these elements, in the same method. Most of those were relaxed by a learned potential and then loosely by DFT, which in a few left the potential's cell as it was.", "In our tests the cohesive energies of 22 transition metals missed by 0.4 eV per atom on average, and a compound carries its elements' errors in proportion.", "The states at the Fermi level are averaged over about 0.1 eV.", "The formation energy is relative to fcc Au, hcp Hf and tetragonal In.", "r²SCAN can give a metal moments that are too large, or that the real one lacks, and can choose the wrong order."], "caution": "Some of these results are doubtful; see the notes after them.", "structure": {"cell": {"a": 3.229, "c": 7.52}, "sites": [["Au", "2g", 0, 0, 0.2397], ["Hf", "1c", 0.5, 0.5, 0], ["In", "1d", 0.5, 0.5, 0.5]], "relaxed_in": "r²SCAN", "before_relaxation": {"source": "a calculated one from the Alexandria database", "space_group": "P4/mmm", "cell": {"a": 3.22, "c": 7.764}, "sites": [["Au", "2g", 0, 0, 0.2355], ["Hf", "1c", 0.5, 0.5, 0], ["In", "1d", 0.5, 0.5, 0.5]]}}, "values": {"formation_energy_eV_per_atom": -0.384, "energy_above_hull_meV_per_atom": 120, "cohesive_energy_eV_per_atom": 4.29, "band_gap_eV": 0.0, "states_at_fermi_level_per_eV_per_atom": 0.42, "unenhanced_sommerfeld_coefficient_mJ_per_K2_per_mol_of_atoms": 0.99, "density_g_per_cm3": 14.55, "volume_Å3_per_atom": 19.6, "magnetic_order": "antiferromagnetic", "kind_of_order_is_decided_in_this_method": false, "net_moment_μB_per_formula_unit": 0.0, "formation_energy_with_spin_orbit_eV_per_atom": -0.398, "band_gap_with_spin_orbit_eV": 0.0, "states_at_fermi_level_with_spin_orbit_per_eV_per_atom": 0.45, "dimensions_of_bonding": 3, "is_polar": false, "nearest_neighbours_Å": {"Au–Hf": 2.91, "Au–In": 3.01}, "neighbours": {"Au": "4 Hf at 2.91 Å, 4 In at 3.01 Å and 4 Au at 3.23 Å", "Hf": "8 Au at 2.91 Å and 4 Hf at 3.23 Å [cuboctahedron]", "In": "8 Au at 3.01 Å and 4 In at 3.23 Å [cuboctahedron]"}, "shortest_distances_of_other_pairs_Å": {"Hf–In": 3.76}, "lowest_mixture_of_other_formulas": [{"formula": "HfAu2", "space_group": "I4/mmm", "share_of_atoms": 0.5, "formation_energy_eV_per_atom": -0.596, "structure_is_from": "the Materials Project"}, {"formula": "AuIn2", "space_group": "Fm-3m", "share_of_atoms": 0.25, "formation_energy_eV_per_atom": -0.312, "structure_is_from": "the Materials Project"}, {"formula": "HfAuIn", "space_group": "F-43m", "share_of_atoms": 0.25, "formation_energy_eV_per_atom": -0.514, "structure_is_by_analogy": true}], "energy_above_that_mixture_meV_per_atom": 120}, "measured": ["Measured on HfInAu2 (Fm-3m): volume 17.28 Å³/atom (diffraction)."], "notes_on_the_results": {"notes": ["Another structure of this formula, one from the Materials Project in space group Fm-3m, lies 54 meV per atom below the crystal. That structure has a formation energy of −0.438 eV per atom and 19.1 Å³ per atom, and is listed with 4 atoms in its primitive cell. On its own mesh of k-points, that structure's gap is zero in r²SCAN. The Materials Project or the COD lists a sample in that space group.", "The magnetic order is undecided, since the lowest states are too close to rank with confidence."]}, "run_times": {"relaxation_and_ground_state": ["The learned potential PET-MAD, first guess at the structure, which DFT may not use (4 atoms): 16 s on 4 vCPUs (AMD EPYC).", "Our DFT code, r²SCAN single point, 9 runs: from 9 s (4 atoms, 384 k-points, light settings) to 42 s (8 atoms, 256 k-points, spin-polarised, light settings) on 4 vCPUs (Intel Xeon), summing to 3.5 min.", "Our DFT code, r²SCAN single point, 2 runs (spin-polarised): 16 s (16 atoms, 96 k-points, light settings) and 18 s (8 atoms, 1,350 k-points) on 16 vCPUs (Intel Xeon).", "Our DFT code, r²SCAN relaxation (4 atoms, 486 k-points, spin-polarised, 5 steps): 32 s on 4 vCPUs (Intel Xeon).", "Our DFT code, r²SCAN relaxation (4 atoms, 2,700 k-points, spin-polarised, 5 steps): 28 s on 16 vCPUs (Intel Xeon).", "Our DFT code, r²SCAN single point, 2 runs (8 atoms, spin-polarised, light settings): 39 s (243 k-points) and 43 s (192 k-points) on 4 vCPUs (Intel Xeon).", "Our DFT code, r²SCAN single point with band energies (8 atoms, 1,350 k-points, bands at 145 k-points, spin-polarised): 40 s on 16 vCPUs (Intel Xeon).", "Our DFT code, r²SCAN single point with density of states (8 atoms, 162 k-points, 1,296-point k-mesh for the density of states, spin-polarised): 23 s on 16 vCPUs (Intel Xeon).", "Our DFT code, r²SCAN+SOC single point with density of states (8 atoms, 162 k-points, 1,296-point k-mesh for the density of states): 74 s on 16 vCPUs (Intel Xeon).", "Together these used 76 vCPU-minutes."]}}